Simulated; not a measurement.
{"formula": "CrBr3", "space_group": "R-3", "property": "band gap", "method": {"name": "HSE06, without phonons or spin–orbit coupling", "program": "dft", "known_error": "In our tests on 44 magnetic insulators of 3d metals, HSE06 missed the measured gap, mostly an edge of absorption, by 0.7 eV on average, and was usually too wide."}, "notes": ["The least direct gap is taken within one spin.", "HSE06's band edges were sought on its k-mesh, at points where the ground state's bands lie at or near their edges, and where its own levels pointed to a narrower gap. So a place that symmetry doesn't fix is usually taken from those bands, and is only rough.", "Excitations within a partly filled d shell can absorb light far below this gap.", "Coordinates of k are in the reciprocal axes of the conventional cell.", "The remaining notes are on the crystal's structure and ground state.", "r²SCAN+U+rVV10 can choose the wrong magnetic order, or give one to a crystal that really has none."], "values": {"band_gap_eV": 2.98, "gap_type": "indirect", "valence_top_at": "Γ", "conduction_bottom_at": "near k = (0.2, 0.28, 1.07)", "least_direct_gap_eV": 3.09, "least_direct_gap_at": "near k = (0.3, 0.2, 1)", "sizes_of_the_largest_moments_within_atomic_spheres_μB": {"Cr": 2.93}}, "measured": ["Measured: optical gap 1.68 eV (4.2 K, optical absorption).", "Measured: optical gap 1.48 eV (1.6 K, photoluminescence).", "Measured: ordered moment 2.83 μB (rhombohedral BiI3 type, for Cr, polarized neutron diffraction).", "Measured: ordered moment 2.74 μB (rhombohedral layered, for Cr, 6 K, neutron powder diffraction)."], "structure": {"cell": {"a": 6.34, "c": 18.343}, "sites": [["Cr", "6c", 0, 0, 0.1664], ["Br", "18f", -0.0184, 0.3159, 0.0883]], "relaxed_in": "r²SCAN+U+rVV10 (U = 1 eV on Cr)", "starting_structure": "a measured one from the Crystallography Open Database"}, "ground_state": {"method": "r²SCAN+U+rVV10", "program": "dft", "energy_above_hull_meV_per_atom": 0, "band_gap_eV": 2.09, "magnetic_order": "ferromagnetic"}, "notes_on_the_results": {"notes": ["Both edges belong to the majority spin."]}, "run_times": {"this_property": ["HSE06 single point with band energies (8 atoms, 50 k-points, bands at 5 k-points, spin-polarised): 26 s on 16 vCPUs (AMD EPYC)."]}}